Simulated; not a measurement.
{"formula": "Ca2B2O5", "space_group": "P2_1/c", "property": "vacancy", "of": {"defect": "O vacancy", "site": ["O", "4e", 0.4684, 0.5464, 0.5962], "charge": 0}, "method": {"name": "r²SCAN supercell, relaxed in a fixed cell", "program": "dft", "known_error": "In 25 pure metals the vacancy's energy was 0.3 eV from the measured one on average and up to 1.1 eV off, and O's in twelve oxides 0.8 eV and up to 1.9; no alloy or metallic compound was checked, and of magnetic compounds only two oxides, whose O vacancies were 0.3 and 0.9 eV too high."}, "notes": ["It is in a supercell of 144 atoms that repeats every 9.5 Å.", "In the compound the chemical potential of O is at most its element's, and wherever it is lower, the vacancy costs less by as much.", "Only the neutral defect was calculated, though in a crystal with a gap a charged one may cost less.", "An element's sites are numbered in the order in which the structure lists them.", "The remaining notes are on the crystal's structure and ground state.", "The gap in r²SCAN is typically 20 to 30% too narrow, by our tests."], "structure": {"cell": {"a": 3.543, "b": 6.344, "c": 19.254, "beta": 92.43}, "sites": [["Ca", "4e", 0.2136, 0.0535, 0.2893], ["Ca", "4e", 0.2517, 0.1905, 0.562], ["B", "4e", 0.3231, 0.7496, 0.0824], ["B", "4e", 0.3368, 0.5362, 0.3436], ["O", "4e", 0.2123, 0.7369, 0.3521], ["O", "4e", 0.259, 0.6919, 0.0152], ["O", "4e", 0.2659, 0.6117, 0.1349], ["O", "4e", 0.2982, 0.0733, 0.7831], ["O", "4e", 0.4684, 0.5464, 0.5962]], "relaxed_in": "r²SCAN", "starting_structure": "a measured one from the Crystallography Open Database"}, "values": {"formation_energy_with_its_atom_put_in_its_element_eV": 5.94, "the_same_with_no_atom_moved_eV": 6.97, "element_as": "O₂ molecules", "change_of_net_moment_muB": 0.0}, "ground_state": {"method": "r²SCAN", "program": "dft", "energy_above_hull_meV_per_atom": 0, "magnetic_order": "none"}, "notes_on_the_results": {"notes": ["Of the sites that DFT relaxed, the cheapest is O5.", "Relaxing moves the nearest atoms: 2 B by 0.22 to 0.35 Å inwards. The distances that shorten by 0.4 Å or more, to under 3.6 Å, are 1 B–B from 2.58 to 1.87 Å, 1 Ca–O from 4.02 to 3.06 Å, 2 B–O from 3.71 to 2.92 Å and 1 O–O from 4.65 to 3.56 Å. One further O atom moves by 0.8 Å.", "The crystal's gap in r²SCAN is 5.37 eV, and the vacancy leaves 2.0 electrons in it, about 1.2 eV above the valence band. Its empty levels lie down to about 0.2 eV under the conduction band.", "A learned potential (PET-OMat) gave DFT its first guesses, and found no other low minimum by pushing the atoms around this vacancy. From the undistorted crystal, DFT reached the same energy. Also relaxed: O3, 0.61 eV higher (its largest move is B's 0.20 Å and its highest filled level lies about 2.3 eV above the valence band); O2, 0.72 eV higher (its largest move is B's 0.16 Å and its highest filled level lies about 2.3 eV above the valence band); O4, 0.75 eV higher (its largest move is O's 0.26 Å and its highest filled level lies about 2.2 eV above the valence band); O1, 0.77 eV higher."]}, "run_times": {"this_property": ["Choice of a supercell: 1 s on 16 vCPUs (AMD EPYC).", "The learned potential PET-OMat, relaxations of a supercell with a vacancy (143 atoms, 5 defect positions): 4.0 min on 16 vCPUs (AMD EPYC).", "r²SCAN relaxation in a fixed cell, 7 runs (4 k-points): from 54 s (143 atoms, 6 steps) to 81 s (143 atoms, 8 steps) on 16 vCPUs (Intel Xeon), summing to 8.0 min.", "r²SCAN single point, 19 runs: from 21 s (36 atoms, 64 k-points) to 2.8 min (143 atoms, 16 k-points) on 16 vCPUs, summing to 26 min.", "r²SCAN single point (36 atoms, 16 k-points): 23 s on 4 vCPUs (Intel Xeon).", "Together these used 10 vCPU-hours.", "Its runs, timed or not, include those on the perfect crystal, but not any shared ones behind its element's energy."]}}